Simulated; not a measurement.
{"formula": "V3Ga", "space_group": "Pm-3n", "property": "relaxed structure and ground state", "method": {"name": "LDA", "program": "dft", "in_general": "The crystal is relaxed with density functional theory in a plane-wave PAW code, using LDA, the local density approximation, with spin. DFT starts from a learned potential's guess (PET-MAD or PET-OMat) where that lies near the starting structure, and from the starting structure too where the guess goes far. A few collinear magnetic orders are tried wherever a moment survives, and the relaxation keeps the starting symmetry unless such an order lowers it. All this is at 0 K, for perfectly ordered crystals, without zero-point energy, spin–orbit coupling, a Hubbard U or long-range dispersion forces.", "caveats": ["Its PAW files were made for PBE, and in tests two programs' LDA formation energies typically differed by 0.01 eV per atom, and by 0.02 in oxides."]}, "values": {"volume_Å3_per_atom": 12.75, "density_g_per_cm3": 7.25, "formation_energy_eV_per_atom": -0.21, "band_gap_eV": 0.0, "magnetic_order": "none"}, "structure": {"cell": {"a": 4.672}, "sites": [["V", "6c", 0.25, 0, 0.5], ["Ga", "2a", 0, 0, 0]], "relaxed_in": "LDA", "starting_structure": "a calculated one from the Materials Project", "before_relaxation": {"space_group": "Pm-3n", "cell": {"a": 4.764}, "sites": [["V", "6c", 0.25, 0, 0.5], ["Ga", "2a", 0, 0, 0]]}}, "notes_on_the_results": {"notes": ["Relaxed V₃Ga: space group Pm-3n, 8 atoms in the primitive cell, 12.75 Å³ per atom, 7.25 g/cm³", "Neighbours: V has 10 V (2 at 2.34 and 8 at 2.86 Å) and 4 Ga at 2.61 Å. Ga has 12 V at 2.61 Å [icosahedron].", "Formation energy: −0.210 eV per atom, from bcc V (space group Im-3m) and α-Ga (space group Cmce).", "Magnetism: no moments. No lower state came from starting with parallel or opposed spins.", "Band gap (LDA): none, so it is a metal. The density of states at the Fermi level, averaged over about 0.1 eV, is 2.05 per eV per atom."]}, "run_times": {"this_calculation": ["LDA single point, 11 runs: from 3 s (8 atoms, 500 k-points, light settings) to 15 s (16 atoms, 250 k-points, spin-polarised, light settings) on 4 vCPUs (AMD EPYC), summing to 70 s.", "LDA single point (16 atoms, 6×6×6 k-mesh, spin-polarised, light settings): 6 s on 16 vCPUs (AMD EPYC).", "LDA relaxation (8 atoms, 500 k-points, 5 steps): 5 s on 4 vCPUs (AMD EPYC).", "LDA single point with band energies, 2 runs (8 atoms, 500 k-points, bands at 85 k-points): 5 to 6 s each on 4 vCPUs (AMD EPYC).", "Together these used 7.3 vCPU-minutes."]}}